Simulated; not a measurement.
{"formula": "ZrGeTeSe3", "space_group": "Cmc2_1", "property": "piezoelectric response", "method": {"name": "r²SCAN+rVV10, from the Berry phases and stresses of strained cells, the Born charges and the vibrations at Γ, at 0 K, with the response to a field in r²SCAN", "program": "dft", "known_error": "In our tests of r²SCAN on three crystals like wurtzite, d₃₃ was 2 to 20% from the measured one, and a soft crystal's coefficients, or those whose electrons' and atoms' parts largely cancel, can be much further off."}, "notes": ["The coefficients are the independent ones of one domain, in Voigt's notation, with x along a and y in the plane of a and b. e is for a held strain, and d for a free crystal. Both change sign in the inverted crystal.", "The values leave out spin–orbit coupling.", "The remaining notes are on the crystal's structure and ground state.", "Without spin–orbit coupling, a narrow gap in r²SCAN+rVV10 of a compound of Sb, Te, Hg or Tl can be too wide as well as too narrow."], "structure": {"cell": {"a": 3.809, "b": 15.525, "c": 10.478}, "sites": [["Zr", "4a", 0, 0.1543, 0], ["Ge", "4a", 0, 0.2779, 0.2011], ["Te", "4a", 0, 0.4029, 0.6996], ["Se", "4a", 0, 0.1207, 0.7329], ["Se", "4a", 0, 0.2275, 0.4256], ["Se", "4a", 0, 0.4737, 0.4807]], "relaxed_in": "r²SCAN+rVV10", "starting_structure": "a calculated one from the Open Quantum Materials Database"}, "values": {"largest_longitudinal_e_C_per_m2": 0.18, "largest_longitudinal_d_pC_per_N": 4.9, "largest_shear_d_pC_per_N": 10.1, "size_of_hydrostatic_d_pC_per_N": 3.8, "largest_longitudinal_g_mV_m_per_N": 52.1, "largest_thickness_coupling_k2_percent": 0.7, "largest_shear_thickness_coupling_k2_percent": 1.0, "largest_clamped_film_e31f_C_per_m2": 0.27, "largest_harvesting_figure_GPa": 0.56, "e_C_per_m2": {"e15": 0.03, "e24": 0.13, "e31": -0.25, "e32": 0.15, "e33": 0.08}, "d_pC_per_N": {"d15": 1.2, "d24": 5.9, "d31": -3.3, "d32": 6.9, "d33": 0.2}, "elastic_constants_GPa": {"C11": 108, "C12": 14.2, "C13": 14.6, "C22": 28.0, "C23": 17.0, "C33": 75.4, "C44": 22.4, "C55": 25.6, "C66": 12.2}}, "ground_state": {"method": "r²SCAN+rVV10", "program": "dft", "energy_above_hull_meV_per_atom": 15, "magnetic_order": "none"}, "notes_on_the_results": {"notes": ["The longitudinal e is largest in size along (x, y, z) = (0.00, 0.76, 0.65), at +0.18 C/m². Of that, −0.05 comes from the electrons with the atoms held, and +0.23 from the atoms' shifts.", "A plate's most nearly longitudinal thickness vibration has a coupling k² of up to 0.7%, with the plate's normal along (x, y, z) = (0.00, 0.93, 0.37). Along it, the static permittivity with the cell held is 9.6, and the stiffness against stretching is 37 GPa. A shear thickness vibration's k² is up to 1.0%, with the normal along b. Its motion is along (x, y, z) = (0.00, 0.00, 1.00), with an e of 0.13 C/m² in size and a stiffness at zero field of 22.4 GPa. The static permittivity along that normal is 8.7.", "In a film that its substrate holds in the plane, the transverse coefficient e₃₁,f, which is the charge on its faces for a stretch in the plane, is up to 0.27 C/m² in size, with the film's normal along c. With that normal, e₃₁,f is −0.27 C/m² for a stretch along (x, y, z) = (1.00, 0.00, 0.00), against +0.13 for one across that. Of the −0.27, −0.15 comes from the electrons with the atoms held, and −0.12 from the atoms' shifts, to which the vibration at 208 cm⁻¹ (46% Zr and 41% Se, by kinetic energy) gives −0.10. The harvesting figure e₃₁,f²/ε is up to 0.56 GPa, with the normal along (x, y, z) = (0.00, 0.47, 0.88), where e₃₁,f is 0.26 C/m² in size and the film's relative permittivity is 13.7.", "In size, the largest longitudinal d is 4.9 pC/N, along (x, y, z) = (0.00, 0.81, 0.58). The largest voltage coefficient g of a plate with electrodes on its faces, which is d over the free crystal's permittivity, both along its normal, is 52.1 mV m/N, along (x, y, z) = (0.00, 0.86, 0.51). The largest shear coefficient of any cut is 10.1 pC/N in size, with the field along c, and the shear in the plane normal to the field. The hydrostatic coefficient, which is the polarisation that an equal pressure on all sides gives, is 3.8 pC/N in size. For a field along the polar axis, in whichever sense gives the larger result, the least of the three principal strain coefficients is −3.3 pC/N."]}, "run_times": {"this_property": ["r²SCAN+rVV10 finite-difference Γ-point phonons with their ground state (12 atoms, 120 k-points): 2.0 min on 16 vCPUs (AMD EPYC).", "r²SCAN DFPT permittivity and Born charges with their ground state (12 atoms, 120 k-points, further k-points of its own for the field's response): 3.7 min on 16 vCPUs (Intel Xeon).", "r²SCAN+rVV10 single point with Berry-phase polarisation, 7 runs (12 atoms, 720 k-points): 53 to 83 s each on 16 vCPUs (Intel Xeon), summing to 8.3 min.", "Together these used 3.7 vCPU-hours."]}}